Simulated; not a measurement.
{"formula": "Li2Si3O7", "space_group": "Pbcm", "property": "lattice thermal conductivity", "of": {"temperature_K": 300}, "method": {"name": "the phonons' Boltzmann equation with three-phonon, four-phonon and isotope scattering, and wave-like tunnelling between branches, on forces from r²SCAN", "program": "The DFT code, phono3py 4.13 and FourPhonon 1.3, with our own scripts for the force constants", "known_error": "In our test of r²SCAN near 300 K on 44 crystals that are bonded in three dimensions, it lay typically 13% above single crystals' measured values and 50% above polycrystals', and one in ten was off by a factor of 2."}, "notes": ["The conductivity is a mean over directions, for the perfect lattice as it is at 0 K, whether or not that survives to this temperature.", "The force constants were fitted to the forces in 36 randomly displaced supercells, with Born charges found by perturbation theory with r²SCAN.", "The strongest bonds set the cubic forces' share, which says little of a loosely held atom.", "The carriers' medians are weighted by the heat that each mode carries, and that of the free path needn't be the product of the other two. These medians follow whichever modes still carry the heat, so more scattering can raise them.", "Branches are counted from the lowest at each wavevector.", "The phonons' mesh has 105 wavevectors, and a listed mode's share of the heat is that of all its equivalent wavevectors together. The modes nearest Γ also stand for the longer waves that the mesh misses, so their shares, and those of the lowest frequencies, depend on the mesh. The four-phonon rates are sampled at random, so the lifetime and share of a mode that is scattered mostly that way can be far off.", "Tunnelling between branches is in the conductivity, and is left out of the shares of the heat and of the medians.", "An element's sites are numbered in the order in which the structure lists them.", "Wavevectors q are in the reciprocal axes of the conventional cell.", "The remaining notes are on the crystal's structure and ground state.", "The gap in r²SCAN is typically 20 to 30% too narrow, by our tests."], "caution": "Some of these results are doubtful; see the notes after them.", "values": {"conductivity_W_per_m_K": 4.3, "conductivity_by_axis_W_per_m_K": null, "isotopically_pure_conductivity_W_per_m_K": 4.4, "conductivity_in_100_nm_grains_W_per_m_K": 3.6, "frequency_below_which_heat_is_carried_in_100_nm_grains_cm-1": {"50%": 138, "90%": 365}, "percent_of_heat_by_the_lowest_three_branches_in_100_nm_grains": 25, "lattice_thermal_diffusivity_mm2_per_s": 2.0, "isochoric_heat_capacity_MJ_per_m3_K": 2.15, "heat_carriers": {"median_free_path_nm": 7.6, "median_speed_km_per_s": 2.8, "median_lifetime_ps": 2.6, "percent_of_heat_capacity_that_carries_half_the_heat": 2.9}, "frequency_below_which_heat_is_carried_cm-1": {"50%": 101, "90%": 332}, "percent_of_heat_by_frequency_cm-1": {"0 to 50": 14, "50 to 100": 35, "100 to 150": 12, "150 to 200": 10, "200 to 250": 10, "250 to 300": 7, "300 to 350": 4, "350 to 400": 2, "400 to 450": 1, "450 to 500": 1, "over 500": 5}, "percent_of_heat_by_branch": {"1": 13, "2": 10, "3": 11, "4": 8, "5": 3, "6": 1, "7 to 144": 54}, "modes_that_carry_the_most_heat": [{"branch": 3, "at": "q = (1/5, 0, 0)", "equivalent_wavevectors": 2, "frequency_cm-1": 54, "speed_km_per_s": 4.1, "lifetime_ps": 30, "percent_of_heat": 4.7}, {"branch": 4, "at": "q = (0, 1/7, 0)", "equivalent_wavevectors": 2, "frequency_cm-1": 68, "speed_km_per_s": 6.2, "lifetime_ps": 15, "percent_of_heat": 4.6}, {"branch": 1, "at": "q = (0, 0, 1/3)", "equivalent_wavevectors": 2, "frequency_cm-1": 21, "speed_km_per_s": 3.6, "lifetime_ps": 90, "percent_of_heat": 4.5}, {"branch": 2, "at": "q = (0, 0, 1/3)", "equivalent_wavevectors": 2, "frequency_cm-1": 24, "speed_km_per_s": 4.3, "lifetime_ps": 53, "percent_of_heat": 3.7}, {"branch": 3, "at": "q = (1/5, 0, 1/3)", "equivalent_wavevectors": 4, "frequency_cm-1": 56, "speed_km_per_s": 3.2, "lifetime_ps": 21, "percent_of_heat": 3.4}, {"branch": 1, "at": "q = (1/5, 1/7, 1/3)", "equivalent_wavevectors": 8, "frequency_cm-1": 55, "speed_km_per_s": 3.4, "lifetime_ps": 11, "percent_of_heat": 3.0}, {"branch": 2, "at": "q = (1/5, 1/7, 0)", "equivalent_wavevectors": 4, "frequency_cm-1": 56, "speed_km_per_s": 2.9, "lifetime_ps": 15, "percent_of_heat": 1.8}, {"branch": 2, "at": "q = (1/5, 1/7, 1/3)", "equivalent_wavevectors": 8, "frequency_cm-1": 64, "speed_km_per_s": 2.7, "lifetime_ps": 9.6, "percent_of_heat": 1.7}], "heat_capacity_weighted_anharmonic_linewidth_percent_of_frequency": 1.9, "cubic_forces_at_classical_thermal_displacements_percent_of_harmonic": 14, "four_phonon_percent_of_heat_carrying_phonons_scattering": 22, "tunnelling_percent_of_conductivity": 18}, "structure": {"cell": {"a": 5.977, "b": 4.87, "c": 19.673}, "sites": [["Li", "8e", 0.1446, 0.0595, 0.0438], ["Si", "4d", 0.1514, 0.5824, 0.25], ["Si", "8e", 0.3536, 0.5546, 0.1039], ["O", "4d", 0.0758, 0.9011, 0.25], ["O", "8e", 0.1602, 0.0458, 0.5552], ["O", "8e", 0.2995, 0.5154, 0.1839], ["O", "8e", 0.4121, 0.6186, 0.5899]], "relaxed_in": "r²SCAN", "starting_structure": "a measured one from the Crystallography Open Database"}, "ground_state": {"method": "r²SCAN", "program": "dft", "energy_above_hull_meV_per_atom": 1, "magnetic_order": "none"}, "notes_on_the_results": {"notes": ["The values by direction aren't settled, since the mesh of phonons is too coarse for them.", "The conductivity would be 43% higher without four-phonon scattering, and unchanged in the relaxation-time approximation. The rise without four-phonon scattering is more than those collisions' share suggests, partly since it rests on modes with little other scattering, which are sampled coarsely.", "Our own correction for the longest sound waves, which phono3py's mesh samples poorly, gives 8% of the conductivity.", "The grains' walls are taken to scatter every phonon. The conductivity in grains includes 0.79 W/(m K) of tunnelling, which was calculated again with the walls' scattering added to the modes' widths.", "Tunnelling isn't calculated again for the mean values without four-phonon scattering and with one isotope of each element, but is held at 0.78 W/(m K).", "By the fitted force constants, the lowest optical mode at Γ is 57 cm⁻¹, moving the atoms mostly along b, with 59% of its kinetic energy on O (25% on O2 and 20% on O4) and 31% on Si (30% on Si2); and the lowest mode of the waves that double the cell, at q = (1/2, 0, 0), is 16 cm⁻¹, with 77% of its kinetic energy on O (40% on O3 and 17% on O1) and 16% on Si (14% on Si2). Under 40 cm⁻¹ the fit can be off by tens of cm⁻¹, and can hide a weak instability. A mode can be low because its atoms are heavy, so these shares needn't show which atom is held most loosely.", "In its harmonic spectrum, by frozen waves, a mode at Γ or on the zone's boundary is too soft, beside the calculation's noise, to be sure of its frequency or that it's real."]}, "run_times": {"this_property": ["Drawing of randomly displaced supercells: 4 s on 4 vCPUs (Intel Xeon).", "r²SCAN single point, 40 runs: from 11 s (144 atoms, 3 k-points) to 31 s (240 atoms, 3 k-points) on 16 vCPUs (AMD EPYC), summing to 13 min.", "r²SCAN DFPT permittivity and Born charges with their ground state (48 atoms, 16 k-points, further k-points of its own for the field's response): 26 s on 16 vCPUs (AMD EPYC).", "phono3py and FourPhonon, phonon Boltzmann transport with three-phonon scattering and randomly sampled four-phonon processes, after a fit of force constants to given forces (48 atoms, 105 three-phonon q-points): 30 min on 16 vCPUs (AMD EPYC).", "Together these used 12 vCPU-hours."]}}